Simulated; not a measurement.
{"formula": "Pu2H4Se", "space_group": "R-3m", "property": "refractive index and optical absorption", "method": {"name": "r²SCAN by independent particles, moved to HSE06's gap, without excitons, local fields, phonons or spin–orbit coupling", "program": "dft", "known_error": "In our test on PbTe, whose gap spin–orbit coupling nearly closes, this method falsely made it a solar cell of 28% efficiency."}, "notes": ["Spin–orbit coupling, which is left out, splits a partly filled f shell, and may change the gap and this spectrum markedly.", "The onsets share the error of HSE06's gap. We have no test on such magnets, and in our tests on four magnetic dioxides of actinides HSE06 missed the measured gap by 0.3 eV on average.", "Coordinates of k are in the reciprocal axes of the conventional cell.", "The remaining notes are on the crystal's structure and ground state.", "A partly filled 5f shell has several states in r²SCAN, and a calculation can end in one that is up to 0.1 eV per atom above the lowest, with another gap and another ranking of the magnetic orders.", "r²SCAN puts the filled 5f levels of plutonium too high and the empty ones too low, so the real gap may be much wider than r²SCAN's.", "The ground state's two gaps alone don't show whether spin–orbit coupling has inverted the bands.", "With spin–orbit coupling a gap in r²SCAN is usually too narrow, unless the bands are inverted, so it needn't be nearer the real one than the gap without.", "r²SCAN can choose the wrong magnetic order, or give one to a crystal that really has none."], "caution": "Some of these results are doubtful; see the notes after them.", "values": {"refractive_index_at_long_wavelengths": 2.62, "electronic_permittivity": 6.87, "refractive_index_at_589_nm": 2.87, "refractive_index_at_589_nm_by_polarisation": {"across c": 2.92, "along c": 2.76}, "birefringence_at_long_wavelengths": 0.058, "birefringence_at_589_nm": 0.167, "abbe_number": null, "onset_of_direct_absorption_at_1_per_μm_eV": 2.56, "onset_above_band_gap_eV": 0.13, "onset_of_direct_absorption_at_10_per_μm_eV": 2.59, "direct_absorption_at_589_nm_per_μm": 0, "efficiency_of_an_ideal_solar_cell_0.5_μm_thick_by_direct_absorption_percent": 10.6}, "structure": {"cell": {"a": 3.864, "c": 21.888}, "sites": [["Pu", "6c", 0, 0, 0.2415], ["H", "6c", 0, 0, 0.1368], ["H", "6c", 0, 0, 0.4349], ["Se", "3a", 0, 0, 0]], "relaxed_in": "r²SCAN", "starting_structure": "a calculated one from the Alexandria database"}, "ground_state": {"method": "r²SCAN", "program": "dft", "energy_above_hull_meV_per_atom": 0, "magnetic_order": "antiferromagnetic"}, "notes_on_the_results": {"notes": ["Spin–orbit coupling takes much of r²SCAN's gap, so this spectrum, which lacks it, may be far from the real one.", "Every transition is moved up by 1.73 eV, which makes the least direct gap 2.56 eV, as in HSE06. The band gap in HSE06 is 2.43 eV, and without phonons nothing is absorbed between the two.", "The transition across r²SCAN's least direct gap, at a point near k = (0.29, 0.36, 1), is forbidden or nearly so: its Kane energy 2|p|²/m is under 0.01 eV. No transition at that point up to 3.0 eV higher has a mean Kane energy of 1 eV. But absorption is strong just above that gap, so the transition across the least direct gap doesn't describe the edge.", "Up to 10 eV, the mean ε₂, smoothed by 0.1 eV, has 6 peaks, of which the lowest in energy and the most prominent are 5.2 at 2.7 eV, 6.4 at 4.8 eV, 10 at 7.2 eV and 8.2 at 8.7 eV.", "The mean index rises by 0.7572 from 656 to 486 nm, for an Abbe number of 2.5, which doesn't count, since the crystal absorbs at or near those wavelengths.", "Sunlight (AM1.5G) offers 7.1 mA/cm² above the band gap of 2.43 eV, of which a film 500 nm thick on a mirror, with no reflection at its front, absorbs 5.4 by direct transitions. With only the radiative loss of a perfect absorber with that gap, a film's efficiency would be 10.6%. That is as uncertain as the absorption near the edge.", "The shift exceeds the gap that it corrects, so the strength of the absorption near the edge is uncertain. Where that absorption is strong, the index is uncertain too, even at long wavelengths. In a magnet one shift for all transitions is crude, and those within an ion's own shell, which colour many such crystals, are missing. With Pu, spin–orbit coupling could lower the edge by anything from almost nothing to about 1.2 eV, and no value from this spectrum is corrected for that. If p, d or f levels of Pu form a band edge, spin–orbit coupling mixes them, which can brighten a weak or forbidden transition, though not one that parity forbids. r²SCAN misplaces the f levels of Pu, so the transitions from or to them are unreliable.", "The remaining notes are on the crystal's structure and ground state.", "The ground state's moments on plutonium are the spins alone, without the orbital moments that spin–orbit coupling brings. The real moments on plutonium, and their order, may be quite different, or they may vanish."]}, "run_times": {"this_property": ["HSE06 single point with band energies, 2 runs (7 atoms, 81 k-points, bands at 7 k-points, spin-polarised): 1.9 to 2.1 min each on 16 vCPUs (Intel Xeon).", "PBEsol+U single point, 5 runs (7 atoms, 32 k-points, spin-polarised): 7 to 45 s each on 4 vCPUs (Intel Xeon), summing to 2.2 min.", "PBEsol+U search for the lowest filling of the orbitals (7 atoms, 32 k-points, spin-polarised, light settings): 13 s on 4 vCPUs (Intel Xeon).", "r²SCAN single point with independent-particle optics, 2 runs (7 atoms, 400 k-points, spin-polarised): 83 s (1 k-point for the optics, 34 empty bands) and 8.3 min (46 empty bands, k·p interpolation between the k-points) on 4 vCPUs (Intel Xeon).", "Together these used 1.9 vCPU-hours."]}}